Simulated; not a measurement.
{"formula": "YbSi2", "space_group": "I4_1/amd", "property": "Bader charges", "method": {"name": "r²SCAN, with Bader's analysis of the density", "program": "our DFT code", "known_error": "In our tests on over 100 crystals, our DFT code's and VASP's mean charges of an element differed by 0.01 e in the median, and by about 0.3 e at most, in perchlorates, where our DFT code's match a calculation with all the electrons."}, "notes": ["A Bader charge is not an oxidation state: in a salt it's usually smaller, and in an alloy it also counts how the atoms share the space.", "Our own script averages the atoms' charges, and gives any maximum of the density on a bond between two like atoms of a non-metal or metalloid to those atoms.", "Electrons between the atoms, as in an electride, count as an atom's unless the density has a maximum there.", "The values leave out spin–orbit coupling.", "The remaining notes are on the crystal's structure and ground state.", "r²SCAN binds trivalent Yb too weakly, by about 0.6 eV for each Yb atom beyond its usual error, and divalent YbCl₂ by 0.4, in our tests against measurement. It also puts Yb's filled 4f levels too high, which narrows the gap of a compound of divalent Yb or closes it."], "caution": "The crystal's structure or ground state is in some doubt; see the notes after the results.", "structure": {"origin_choice": 2, "cell": {"a": 4.086, "c": 13.513}, "sites": [["Yb", "4a", 0, 0.75, 0.125], ["Si", "8e", 0, 0.25, 0.2909]], "relaxed_in": "r²SCAN", "starting_structure": "a calculated one from the Materials Project"}, "values": {"mean_charges_e": {"Yb": 1.37, "Si": -0.69}, "mean_basin_volumes_Å3": {"Yb": 15.8, "Si": 20.3}}, "ground_state": {"method": "r²SCAN", "program": "our DFT code", "energy_above_hull_meV_per_atom": 0, "magnetic_order": "none"}, "notes_on_the_results": {"notes": ["The remaining notes are on the crystal's structure and ground state.", "Only estimates put some other structures of this formula higher, so one may still be lower. They rest partly on a stored DFT result in our DFT code's r²SCAN+rVV10, shifted by a fit to the scale of our DFT code's r²SCAN, and partly on structures that a learned potential relaxed, and DFT didn't.", "Spin–orbit coupling takes the ground state's density of states at the Fermi level from 0.38 to 0.48 per eV per atom."]}, "run_times": {"this_property": ["Our DFT code, r²SCAN single point with Bader charges (6 atoms, 800 k-points): 18 s on 4 vCPUs (AMD EPYC)."]}}